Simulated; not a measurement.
{"formula": "AgCrPuO6", "space_group": "P-31c", "property": "magnetic ground state among collinear orders", "method": {"name": "r²SCAN+U (U = 1 eV on Cr and 1 eV on Pu)", "program": "dft", "known_error": "On oxides and halides with a U in our tests, it told rightly whether a magnet has a net moment or is an antiferromagnet in 158 of 184, missed measured ordered moments by 0.3 μB on average, and gave an order to 10 of 11 that really have none."}, "notes": ["The moments are spins alone, and a site's is that within a sphere whose radius is about 0.4 of its atom's shortest bond.", "The values with spin–orbit coupling rest on a further run, with no atom moved and the spins started along c. All the others leave it out. A small change in an actinide's spin doesn't show that the coupling matters little.", "The polarisation is averaged over about 0.1 eV.", "The moments on plutonium are the spins alone, without the orbital moment, which opposes the spin and is usually as large or larger. The real moments on plutonium, and their order, may be quite different, or they may vanish."], "caution": "Some of these results are doubtful; see the notes after them.", "structure": {"cell": {"a": 5.241, "c": 9.451}, "sites": [["Ag", "2b", 0, 0, 0], ["Cr", "2c", "1/3", "2/3", 0.25], ["Pu", "2d", "2/3", "1/3", 0.25], ["O", "12i", 0.0119, 0.3695, 0.1387]], "relaxed_in": "r²SCAN+U (U = 1 eV on Cr and 1 eV on Pu)", "starting_structure": "a calculated one from the Alexandria database"}, "values": {"magnetic_order": "ferrimagnetic", "kind_of_order_is_decided_in_this_method": true, "net_moment_μB_per_formula_unit": 3.0, "magnetisation_T": 0.31, "site_moments_μB": {"Ag": -0.32, "Cr": 2.02, "Pu": 1.74, "O": -0.2}, "spin_polarisation_at_fermi_level_percent": 100, "whole_band_gap_of_the_insulating_spin_eV": 1.92, "with_spin_orbit": {"sizes_of_spin_moments_μB": {"Ag": 0.3, "Cr": 2.03, "Pu": 1.52, "O": 0.17}, "net_spin_moment_μB_per_formula_unit": 2.95}, "without_it_on_the_same_k_points": {"sizes_of_spin_moments_μB": {"Ag": 0.32, "Cr": 2.02, "Pu": 1.75, "O": 0.2}, "net_spin_moment_μB_per_formula_unit": 3.0}, "list_of_orders": [{"order": "parallel spins on Cr and Pu with Ag opposed", "energy_meV_per_magnetic_atom": 0}, {"order": "spins opposed in none of the Cr–Pu pairs at 3.03 Å and all at 4.73 Å", "energy_meV_per_magnetic_atom": 48}, {"order": "spins opposed in 1/3 of the Cr–Pu pairs at 3.03 Å and all at 4.73 Å", "energy_meV_per_magnetic_atom": 72}, {"order": "Cr opposed to Pu (spins opposed in all of the Cr–Pu pairs at 3.03 Å and all at 4.73 Å) (0.8 μB on Pu)", "energy_meV_per_magnetic_atom": 85}]}, "ground_state": {"method": "r²SCAN+U", "program": "dft", "energy_above_hull_meV_per_atom": 208}, "notes_on_the_results": {"notes": ["By their coarse meshes of k-points, the list's energies can be several meV off.", "This is the lowest state found from 20 collinear starts. The list's distances and energies, per Cr or Pu atom, are from rougher runs with fewer k-points, on the structure relaxed from parallel spins. With the two compared states relaxed and with the full k-points, the best other state whose large spins aren't parallel lies 44 meV per Cr or Pu atom higher. The list leaves out further states, from +93 up.", "The electrons with a U may settle in several states, and this is the lowest that a search found in this cell.", "It is a half-metal, with its gap in the minority spin.", "The crystal comes out as a metal with its U, which suits insulators: a U favours moments, and an order of charges or orbitals that would open a gap can be missed."]}}